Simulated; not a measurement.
{"formula": "Ti4Pd3Pt", "space_group": "Pmmm", "property": "electric field gradients and quadrupole couplings", "method": {"name": "r²SCAN", "program": "our DFT code", "known_error": "These runs use our DFT code's usual PAW data, as the ground state did."}, "notes": ["The gradients are for atoms at rest. Vzz is the tensor's principal value of largest size. A coupling is the size of eQVzz/h, for the isotope's tabulated quadrupole moment Q (Stone, IAEA, INDC(NDS)-0833, 2021). A site's number counts its element's sites in the structure's order.", "Spin–orbit coupling is left out, which can move the gradients at and beside Pt. In our tests it moved some heavy elements' by next to nothing, and Bi's in Bi₂Se₃ by over half.", "We haven't compared a gradient at Pt with measurement, so the known error doesn't cover it.", "The gradients are those of the magnetic state, whose order, uneven filling of the orbitals or slight distortion can give a site a gradient or an asymmetry that the structure's symmetry forbids. Where it makes a site's atoms differ, the largest is given. An NQR line leaves out the hyperfine field of that order, which would split it."], "caution": "The crystal's structure or ground state is in some doubt; see the notes after the results.", "values": {"sites": {"Ti1": {"Vzz_1e21_V_per_m2": 0.72, "asymmetry": 0.64, "isotope": "49Ti", "quadrupole_coupling_size_MHz": 4.28, "highest_NQR_line_MHz": 0.878}, "Ti2": {"Vzz_1e21_V_per_m2": 2.36, "asymmetry": 0.1, "isotope": "49Ti", "quadrupole_coupling_size_MHz": 14.1, "highest_NQR_line_MHz": 3.01}, "Ti3": {"Vzz_1e21_V_per_m2": 1.08, "asymmetry": 0.71, "isotope": "49Ti", "quadrupole_coupling_size_MHz": 6.47, "highest_NQR_line_MHz": 1.31}, "Pd1": {"Vzz_1e21_V_per_m2": -5.22, "asymmetry": 0.21, "isotope": "105Pd", "quadrupole_coupling_size_MHz": 83.3, "highest_NQR_line_MHz": 24.8}, "Pd2": {"Vzz_1e21_V_per_m2": -5.49, "asymmetry": 0.02, "isotope": "105Pd", "quadrupole_coupling_size_MHz": 87.6, "highest_NQR_line_MHz": 26.3}, "Pt": {"Vzz_1e21_V_per_m2": -7.34, "asymmetry": 0.28, "Vzz_axis": "along a (towards a neighbouring Pt)"}}}, "structure": {"cell": {"a": 2.823, "b": 4.712, "c": 9.443}, "sites": [["Ti", "1a", 0, 0, 0], ["Ti", "1c", 0, 0, 0.5], ["Ti", "2r", 0, 0.5, 0.2521], ["Pd", "1f", 0.5, 0.5, 0], ["Pd", "2s", 0.5, 0, 0.2451], ["Pt", "1h", 0.5, 0.5, 0.5]], "relaxed_in": "r²SCAN", "starting_structure": "a calculated one from the Alexandria database"}, "ground_state": {"method": "r²SCAN", "program": "our DFT code", "energy_above_hull_meV_per_atom": 97, "magnetic_order": "ferromagnetic", "kind_of_order_is_decided_in_this_method": false}, "notes_on_the_results": {"notes": ["By Löwdin's projections in our DFT code, Pt's d orbitals hold 8.92 electrons, and dxy + dx²−y² − (dxz + dyz)/2 − dz² is +0.06, with z along the axis of Vzz. These counts move charge from anions to cations, so they compare only between sites with like neighbours, and to about 0.03 electron. A positive imbalance makes Vzz more positive, but uneven p orbitals, which aren't counted, often outweigh it.", "The gradient at Pd1, Pd2 and Pt is what is left of large parts that cancel. In our repeats of gradients over 0.3 × 10²¹ V/m² that passed our other checks, our DFT code's and VASP's sizes differed by over a quarter at 3 of 36 sites of Pd.", "At Ti1, Ti2, Ti3, Pd1 and Pd2, a coarser mesh of k-points may change the gradient by up to a quarter, or by 0.04 × 10²¹ V/m² where it is small.", "The remaining notes are on the crystal's structure and ground state.", "The magnetic order is undecided, since the lowest states are too close to rank with confidence. DFT often gives a metal weak moments that the real one lacks, so this one's may not be real."]}, "run_times": {"this_property": ["Our DFT code, r²SCAN single point with electric field gradients (8 atoms, 3,024 k-points, spin-polarised): 95 s on 16 vCPUs (Intel Xeon).", "Our DFT code, r²SCAN single point with electric field gradients on a coarser k-mesh as a check, 3 runs (8 atoms, 1,500 k-points, spin-polarised): 58 to 95 s each on 16 vCPUs (Intel Xeon), summing to 3.8 min.", "Our DFT code, r²SCAN search for the lowest filling of the orbitals with electric field gradients on a coarser k-mesh as a check (8 atoms, 1,500 k-points, spin-polarised): 1.8 min on 16 vCPUs (Intel Xeon).", "Our DFT code, r²SCAN single point (8 atoms, 704 k-points, spin-polarised): 39 s on 16 vCPUs (AMD EPYC).", "Together these used 2.1 vCPU-hours."]}}